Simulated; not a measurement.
{"formula": "C18H22MgO14", "space_group": "P-1", "property": "band gap", "method": {"name": "HSE06, without phonons or spin–orbit coupling, but for the values that name the coupling", "program": "dft", "known_error": "In our tests on crystals of molecules or rare-gas atoms, HSE06's gap was 2 to 4.6 eV narrower than our G₀W₀'s and 3.8 narrower than one measured band gap, though 0.3 above one edge of absorption."}, "notes": ["Coordinates of k are in the reciprocal axes of the conventional cell."], "values": {"band_gap_eV": 4.18, "gap_type": "indirect", "valence_top_at": "zone-boundary point k = (0.5, 0, −0.5)", "conduction_bottom_at": "zone-boundary point k = (0.5, −0.5, 0)", "least_direct_gap_eV": 4.27, "least_direct_gap_at": "zone-boundary point k = (−0.5, 0.5, 0.5)", "band_gap_with_spin_orbit_eV": 4.18}, "structure": {"cell": {"a": 4.832, "b": 5.507, "c": 18.069, "alpha": 92.16, "beta": 93.29, "gamma": 94.36}, "sites": [["Mg", "1a", 0, 0, 0], ["H", "2i", 0.1434, 0.271, 0.678], ["H", "2i", 0.1608, 0.4249, 0.419], ["H", "2i", 0.1359, 0.6339, 0.7463], ["H", "2i", 0.1924, 0.7734, 0.2237], ["H", "2i", 0.2152, 0.7274, 0.1023], ["H", "2i", 0.2455, 0.3811, 0.0493], ["H", "2i", 0.3815, 0.8183, 0.484], ["H", "2i", 0.4339, 0.9587, 0.1016], ["H", "2i", 0.3872, 0.4919, 0.8026], ["H", "2i", 0.4464, 0.2852, 0.989], ["H", "2i", 0.494, 0.4761, 0.3225], ["C", "2i", 0.0032, 0.1087, 0.6793], ["C", "2i", 0.0156, 0.9255, 0.6242], ["C", "2i", 0.1075, 0.6942, 0.8631], ["C", "2i", 0.1673, 0.2833, 0.3759], ["C", "2i", 0.1828, 0.9164, 0.2662], ["C", "2i", 0.2252, 0.9605, 0.5689], ["C", "2i", 0.2768, 0.6576, 0.796], ["C", "2i", 0.3563, 0.3115, 0.3211], ["C", "2i", 0.3619, 0.1281, 0.2657], ["O", "2i", 0.1101, 0.4448, 0.134], ["O", "2i", 0.1951, 0.8586, 0.9109], ["O", "2i", 0.2253, 0.7826, 0.5186], ["O", "2i", 0.2543, 0.3123, -0.0017], ["O", "2i", 0.2937, 0.855, 0.0716], ["O", "2i", 0.3883, 0.1454, 0.571], ["O", "2i", 0.4678, 0.8642, 0.7913]], "relaxed_in": "r²SCAN+rVV10", "starting_structure": "a measured one from the Crystallography Open Database"}, "ground_state": {"method": "r²SCAN+rVV10", "program": "dft", "energy_above_hull_meV_per_atom": 151, "band_gap_eV": 3.41, "magnetic_order": "none"}, "notes_on_the_results": {"notes": ["Spin–orbit coupling doesn't change the gap in r²SCAN on this structure, and so is taken not to change HSE06's.", "The remaining notes are on the crystal's structure and ground state.", "Its volume ends 8% smaller than in the measured structure from which it began. The calculation leaves out thermal and zero-point expansion."]}, "run_times": {"this_property": ["HSE06 single point with band energies (55 atoms, 12 k-points, bands at 6 k-points): 28 s on 16 vCPUs (Intel Xeon).", "r²SCAN single point, 2 runs (55 atoms): 14 s (24 k-points) and 18 s (80 k-points) on 16 vCPUs (Intel Xeon).", "r²SCAN single point with band energies, 2 runs (55 atoms, 24 k-points): 7 s (bands at 22 k-points) and 26 s (bands at 68 k-points) on 16 vCPUs.", "r²SCAN+SOC single point with band energies (55 atoms, 24 k-points, with a search for the band edges over many further k-points): 22 s on 16 vCPUs (AMD EPYC).", "Together these used 31 vCPU-minutes.", "Of these, the runs added for a study of the band edges with spin–orbit coupling (methods run: r²SCAN, r²SCAN+SOC) used 23 vCPU-minutes.", "A calculation may also rest on runs that weren't added for it."]}}